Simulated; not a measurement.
{"step": "SiH3OC(CF3)(CHC(CF3)(O))* → hfac* + SiH3*", "abbreviations": {"hfac": "hexafluoroacetylacetonate, C5HO2F6"}, "face": "Rh(111)", "about": "Part of a network of reactions for the thermal atomic layer deposition of Rh on itself. The slab was cut from the crystal at rev-vdW-DF2's lattice (a = 3.811 Å), and is 6.6 Å thick, with its lowest 50% of atoms held. In rev-vdW-DF2's tests of this slab with Cl, CO and an adatom, a finer k-mesh than the energies' moved an energy of adsorption by up to 0.01 eV (0.6%), a wider cell (where the site was the same) by 0.04 eV (2.1%), and more held layers by 0.06 eV (3.0%), where the percentages are of those energies' mean size. The clean slab has no moment in rev-vdW-DF2, but r²SCAN+rVV10 has a magnetic state that is 3 meV an atom lower, which isn't used.", "method": "Plane-wave PAW DFT in our DFT code. rev-vdW-DF2 made the structures and vibrations, from starts that learned potentials proposed, and r²SCAN+rVV10, optB88-vdW and RPBE are single points on those structures. optB88-vdW is close kin to rev-vdW-DF2, so their agreement shows little, and RPBE has no dispersion, so it binds large fragments too weakly. A star marks what is adsorbed. Each fragment is alone in its cell on a clean face, where a film that grows is crowded and rough. Energies are electronic, with no zero-point energy unless they say so. The slab is Rh100, with its lowest 50 atoms held, in a cell of 1.57 nm² by 27.5 Å, with a dipole correction. Its k-mesh is 2×2 shifted for structures and 3×3 for energies, which are extrapolated from a Gaussian smearing of 0.2 eV. Each energy had a search for lower electronic states. rev-vdW-DF2's also tested for a magnet, and the other methods have spin only where it found one. Wavenumbers are with the slab held still, so by the reduced mass the stretch of a bond to one of its atoms is too low, by up to about half where that atom is much the lighter. Reactants and products are each at their lowest found, and apart, from runs that aren't among those timed here. For a metal complex that any cycle doses, a whole silane, H2, O2, O3 and N2O, that is only among the forms in which it lands from the gas. Free molecules and solids were relaxed in rev-vdW-DF2 too, in cells and meshes of their own, and each method has one cutoff for them and the slab. Atoms count as bonded within 1.22 times the sum of their covalent radii plus 0.1 Å, and hollows of different stacking aren't told apart.", "search": "The learned potential PET-MAD began 36 scans and 80 guesses with the bonds half made, and refined the lowest. Another learned potential climbed from 32 copies of the lowest tops. DFT tried 3 of the lowest paths, and a lower one may exist. Moves between sites and conformers are taken to be faster than the step. One calculator jumped between all these structures, which is the likely cause of any warning on its trajectory's energy.", "known_errors": ["Against 15 barriers of small molecules on Ru, Rh, Ir and NiAl, derived from measurements (three are those of functionals that match molecular beams, one of them RPBE), the mean absolute error was 0.41 eV (46% of the mean size) in rev-vdW-DF2, 0.50 (55%) in r²SCAN+rVV10, 0.35 (39%) in optB88-vdW and 0.16 (18%) in RPBE. On average rev-vdW-DF2 put the 7 from the gas 0.56 eV (77%) too low, the 5 splittings on the surface 0.29 eV (31%) too low and the 3 recombinations 0.28 eV (22%) too high. In rev-vdW-DF2, 29 differences between them of over 0.2 eV (0.87 on average) were 58% off, and 86% had the right sign. So rev-vdW-DF2 missed our pass mark (0.2 eV and 25%, with differences under 50% off and 85% right in sign). RPBE met it. Trends between faces are barely tested. No measured case had a halogen, a precursor or a large ligand, or was on Mo or a silicide.", "A random 162 steps were searched again on PET-MAD alone, about three times as hard and from another seed. In rev-vdW-DF2 its top was over 0.1 eV lower (about 14% of a typical barrier) in 24, and that much higher in 11. Only 10 of the lower ones were converged saddles that lead to the products, and those were at most 0.5 eV lower.", "As a test of the program alone, VASP made r²SCAN+rVV10 single points on the same structures for 1099 steps of smaller fragments without spin. Its barriers differed from our DFT code's by a mean 0.004 eV (0.6% of their mean size), and by at most 0.03."], "outcome": "On the lowest proposed path DFT couldn't converge this step's saddle, so the barrier is only an estimate, which may be too high or too low. The top is no stationary point: DFT relaxed it with its reacting coordinates held where PET-MAD's path was highest, and with springs on any other bond within the adsorbate that was about to part. Its distances from the slab were held too, as a first relaxation slid away from that point or was otherwise unsound. ", "in_rev-vdW-DF2": {"apart": {"hfac*": "O to 1 Rh; C to 1 Rh (×3); O to 2 Rh"}, "at_the_top": {"bonds_to_the_slab_Å": "none, and the nearest contact is 2.94 Å", "own_bonds_Å": {"O1–C2": 1.23, "C2–C3": 1.44, "C3–C5": 1.36, "C5–O6": 1.31, "O6–Si7": 1.71, "Si7–H8": 1.49, "Si7–H9": 1.48, "Si7–H10": 1.48, "C5–C11": 1.53, "C11–F12": 1.35, "C11–F13": 1.35, "C11–F14": 1.35, "C2–C15": 1.55, "C15–F16": 1.36, "C15–F17": 1.35, "C15–F18": 1.33}, "bader_charge_e": -0.09, "bader_charges_e": {"O1": -1.08, "C2": 0.97, "C3": -0.01, "C5": 0.69, "O6": -1.34, "Si7": 2.81, "C11": 1.77, "F12": -0.65, "F13": -0.64, "F14": -0.61, "C15": 1.75, "F16": -0.65, "F17": -0.63, "F18": -0.62}, "work_function_eV": {"clean": 5.42, "with_it": 5.25}, "largest_move_of_a_slab_atom_Å": 0.03, "wavenumbers_cm-1": "55i 36i 8i 4 13 20 45 48 51 66 83 100 125 203 224 239 294 303 331 342 357 415 485 503 529 543 633 668 677 691 705 714 743 792 807 895 936 960 996 1046 1070 1087 1117 1133 1153 1213 1285 1434 1567 1682 2174 2202 2229 3126", "structure_Å": "O1 0.00 0.00 4.94; C2 0.91 -0.56 4.33; C3 0.89 -1.92 3.86; H4 1.75 -2.32 3.32; C5 -0.15 -2.75 4.14; O6 -1.27 -2.50 4.77; Si7 -2.08 -1.30 5.68; H8 -3.25 -2.12 6.08; H9 -2.55 -0.18 4.83; H10 -1.33 -0.94 6.90; C11 -0.10 -4.23 3.74; F12 0.99 -4.52 3.00; F13 -1.20 -4.56 3.02; F14 -0.08 -5.01 4.84; C15 2.19 0.27 4.04; F16 2.15 0.71 2.75; F17 3.31 -0.47 4.19; F18 2.28 1.35 4.83"}}, "notes": ["SiH3OC(CF3)(CHC(CF3)(O))* has no energy, as it relaxed to cyclo[C(CF3)CHC(CF3)OSiHO]* + 2 H*.", "SiH3* has no energy, as it relaxed to 3 H* + Si*.", "Whatever has over nine atoms other than H is in a wider cell than the rest. Each energy is taken against its own cell's clean slab."], "doubts": ["Some of these results are doubtful; see the notes after them."], "notes_on_the_results": {"doubts": ["On PET-MAD the molecule broke as it landed in 80 of 112 tries, so it probably also has a faster way to split than this one."]}, "run_times": ["a search for a fragment's poses with the learned potential PET-MAD (118 atoms): 2,991 s on 16 vCPUs (Intel Xeon).", "a search for a step's saddles with the learned potential PET-MAD (118 atoms): 6,130 s on 16 vCPUs (AMD EPYC).", "rev-vdW-DF2 search for a saddle and its ends in our DFT code, with the learned potential PET-MAD choosing the steps (118 atoms): 3,328 s on 16 vCPUs (AMD EPYC).", "rev-vdW-DF2 relaxation of a slab in our DFT code (100 atoms): 59 s on 16 vCPUs (AMD EPYC).", "rev-vdW-DF2 single point on a slab in our DFT code, with a search for lower electronic states, 3 runs (100 to 118 atoms): 39 to 1,285 s each on 16 vCPUs (AMD EPYC).", "r²SCAN+rVV10 single point on a slab in our DFT code, with a search for lower electronic states, 2 runs (100 to 118 atoms): 298 to 519 s each on 16 vCPUs (AMD EPYC).", "optB88-vdW single point on a slab in our DFT code, with a search for lower electronic states, 2 runs (100 to 118 atoms): 86 to 209 s each on 16 vCPUs (AMD EPYC).", "RPBE single point on a slab in our DFT code, with a search for lower electronic states, 2 runs (100 to 118 atoms): 68 to 123 s each on 16 vCPUs (AMD EPYC).", "searches for saddles and their ends with a learned potential, and not DFT (118 atoms): 12 s on one shared H100.", "rev-vdW-DF2 relaxation of a held top in our DFT code, with the learned potential PET-MAD choosing the steps (118 atoms): 232 s on 16 vCPUs (Intel Xeon).", "rev-vdW-DF2 force constants of an adsorbate by finite differences in our DFT code, 3 runs (118 atoms): 1,240 to 5,263 s each on 16 vCPUs (AMD EPYC, Intel Xeon)."]}